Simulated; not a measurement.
{"material": "amorphous Ti₀.₉B₀.₁O₁.₄₂N₀.₃₅ on GaN", "family": "amorphous insulators on GaN and silicon carbide", "design": {"channel": "GaN", "host": "Ti", "guest": "B", "share": 0.1, "nitrogen": 0.2}, "what": "one periodic stack of amorphous Ti₀.₉B₀.₁O₁.₄₂N₀.₃₅ and GaN(0001), with two interfaces", "formula": "Ga120Ti37B4H18N136O65", "method": "Quenched from the melt with the learned potential PET-MAD, and partly relaxed in r²SCAN with the channel's inner planes held. The barriers use this stack's line-up, HSE06 edges for the channel, and dielectric-dependent PBE0 edges for the vibrating glass. The channel is two mirrored halves, whose backs are capped with hydrogen and face each other across a gap.", "check_against_measurements": {"summary": "Barriers for holes were compared with 18 photoemission values from three groups, mostly of simple oxides on GaN. A change of insulator within one group's values was 0.63 eV off, against 1.03 eV for predicting no change, but among the metal oxides alone it was hardly better than predicting no change. Barriers for electrons failed the same check (1.6 eV off, no better than no change), and oxynitrides, the interface's own dipole and the other properties are unchecked.", "properties": {"barrier for holes": {"bar": "missed, with an error in a change of 0.63 eV, where 0.5 was allowed and predicting no change gives 1.03", "least_change_taken_as_resolved": "0.65 eV"}}, "failed": {"barrier for electrons": "an error in a change of 1.63 eV, against a bar of 0.50 and 1.60 for predicting no change"}}, "known_limit": "Against 12 measured cases on GaN and SiC, ten of this method's conduction edges were within about 0.8 eV, as often high as low. MgO's was about 3 eV too low, and that of an oxide of Al and Ti 1.5 eV too high. So a change in the barrier for electrons between insulators was no better than predicting none.", "caveats": ["By our own rule, a cell is partly crystallised if its cations' strongest Bragg peak is over half a perfect crystal's. Glassy ones have 0.15 to 0.4 of it, and some lie between.", "The hybrid's gaps of these glasses can miss those of real films by about 2 eV either way. Silica's is 9.9 eV against a measured 8.9 (Afanas'ev and Stesmans, 2000), and MgO's barriers on GaN are 2.3 eV for holes and 0.1 for electrons, against a measured 1.2 and 2.8 (Supardan and colleagues, 2019)."], "against_photoemission": "This very pair wasn't compared. In the check's TiO₂ on GaN, the insulator's conduction edge over the channel's valence edge is 0.53 eV above one group's measured value, and the barrier for holes is 0.34 eV above one group's measured value. Nitrogen moves the valence edge, and this design may miss by another amount.", "quench_ps": 13.8, "partly_crystallised": false, "strongest_bragg_peak_of_the_cations": 0.332, "barriers_ev": {"electrons": 0.312, "holes": 0.048}, "r2scan_gap_at_one_k_point_ev": 2.051, "largest_force_left_ev_angstrom": 0.658, "structure_from_learned_potential": {"lattice_angstrom": [[9.567, 5.524, 0.0], [-9.567, 5.524, 0.0], [0.0, 0.0, 44.006]], "sites_fractional": [["Ga", 0.9957, 0.4993, 0.6361], ["Ga", 0.162, 0.8326, 0.6357], ["Ga", 0.9975, 0.9962, 0.6387], ["Ga", 0.1638, 0.3325, 0.6395], ["Ga", 0.3249, 0.6638, 0.638], ["Ga", 0.3273, 0.1643, 0.6385], ["Ga", 0.4932, 0.4976, 0.6381], ["Ga", 0.6593, 0.828, 0.6373], ["Ga", 0.4935, 0.9949, 0.6406], ["Ga", 0.6567, 0.3273, 0.6366], ["Ga", 0.8262, 0.6643, 0.6372], ["Ga", 0.8306, 0.1648, 0.6295], ["N", 0.1613, 0.6659, 0.6218], ["N", 0.3332, 0.0011, 0.6231], ["N", 0.1605, 0.1647, 0.6235], ["N", 0.3285, 0.4996, 0.6232], ["N", 0.4942, 0.8307, 0.6237], ["N", 0.4929, 0.3309, 0.6225], ["N", 0.6596, 0.6637, 0.6226], ["N", 0.8293, 0.996, 0.6234], ["N", 0.6607, 0.1607, 0.6233], ["N", 0.8254, 0.4954, 0.6238], ["N", 0.9934, 0.8288, 0.6223], ["N", 0.9979, 0.3313, 0.6223], ["Ga", 0.1669, 0.6672, 0.5781], ["Ga", 0.3339, 0.0008, 0.5789], ["Ga", 0.1662, 0.1668, 0.5792], ["Ga", 0.3331, 0.5002, 0.579], ["Ga", 0.4988, 0.833, 0.5791], ["Ga", 0.4982, 0.3331, 0.5786], ["Ga", 0.6652, 0.6657, 0.5785], ["Ga", 0.8333, 0.9976, 0.578], ["Ga", 0.6637, 0.1654, 0.5779], ["Ga", 0.8323, 0.4998, 0.5787], ["Ga", 0.9993, 0.8327, 0.5783], ["Ga", 0.0023, 0.3347, 0.5776], ["N", 0.0, 0.5, 0.564], ["N", 0.1667, 0.8333, 0.564], ["N", 0.0, 0.0, 0.564], ["N", 0.1667, 0.3333, 0.564], ["N", 0.3333, 0.6667, 0.564], ["N", 0.3333, 0.1667, 0.564], ["N", 0.5, 0.5, 0.564], ["N", 0.6667, 0.8333, 0.564], ["N", 0.5, 0.0, 0.564], ["N", 0.6667, 0.3333, 0.564], ["N", 0.8333, 0.6667, 0.564], ["N", 0.8333, 0.1667, 0.564], ["Ga", 0.0, 0.5, 0.5195], ["Ga", 0.1667, 0.8333, 0.5195], ["Ga", 0.0, 0.0, 0.5195], ["Ga", 0.1667, 0.3333, 0.5195], ["Ga", 0.3333, 0.6667, 0.5195], ["Ga", 0.3333, 0.1667, 0.5195], ["Ga", 0.5, 0.5, 0.5195], ["Ga", 0.6667, 0.8333, 0.5195], ["Ga", 0.5, 0.0, 0.5195], ["Ga", 0.6667, 0.3333, 0.5195], ["Ga", 0.8333, 0.6667, 0.5195], ["Ga", 0.8333, 0.1667, 0.5195], ["N", 0.1667, 0.6667, 0.505], ["N", 0.3333, 1.0, 0.505], ["N", 0.1667, 0.1667, 0.505], ["N", 0.3333, 0.5, 0.505], ["N", 0.5, 0.8333, 0.505], ["N", 0.5, 0.3333, 0.505], ["N", 0.6667, 0.6667, 0.505], ["N", 0.8333, 1.0, 0.505], ["N", 0.6667, 0.1667, 0.505], ["N", 0.8333, 0.5, 0.505], ["N", 0.0, 0.8333, 0.505], ["N", 1.0, 0.3333, 0.505], ["Ga", 0.1667, 0.6667, 0.4605], ["Ga", 0.3333, 1.0, 0.4605], ["Ga", 0.1667, 0.1667, 0.4605], ["Ga", 0.3333, 0.5, 0.4605], ["Ga", 0.5, 0.8333, 0.4605], ["Ga", 0.5, 0.3333, 0.4605], ["Ga", 0.6667, 0.6667, 0.4605], ["Ga", 0.8333, 1.0, 0.4605], ["Ga", 0.6667, 0.1667, 0.4605], ["Ga", 0.8333, 0.5, 0.4605], ["Ga", 0.0, 0.8333, 0.4605], ["Ga", 1.0, 0.3333, 0.4605], ["N", 0.0, 0.5, 0.446], ["N", 0.1667, 0.8333, 0.446], ["N", 0.0, 0.0, 0.446], ["N", 0.1667, 0.3333, 0.446], ["N", 0.3333, 0.6667, 0.446], ["N", 0.3333, 0.1667, 0.446], ["N", 0.5, 0.5, 0.446], ["N", 0.6667, 0.8333, 0.446], ["N", 0.5, 0.0, 0.446], ["N", 0.6667, 0.3333, 0.446], ["N", 0.8333, 0.6667, 0.446], ["N", 0.8333, 0.1667, 0.446], ["Ga", 0.0, 0.5, 0.4015], ["Ga", 0.1667, 0.8333, 0.4015], ["Ga", 0.0, 0.0, 0.4015], ["Ga", 0.1667, 0.3333, 0.4015], ["Ga", 0.3333, 0.6667, 0.4015], ["Ga", 0.3333, 0.1667, 0.4015], ["Ga", 0.5, 0.5, 0.4015], ["Ga", 0.6667, 0.8333, 0.4015], ["Ga", 0.5, 0.0, 0.4015], ["Ga", 0.6667, 0.3333, 0.4015], ["Ga", 0.8333, 0.6667, 0.4015], ["Ga", 0.8333, 0.1667, 0.4015], ["N", 0.1667, 0.6667, 0.387], ["N", 0.3333, 1.0, 0.387], ["N", 0.1667, 0.1667, 0.387], ["N", 0.3333, 0.5, 0.387], ["N", 0.5, 0.8333, 0.387], ["N", 0.5, 0.3333, 0.387], ["N", 0.6667, 0.6667, 0.387], ["N", 0.8333, 1.0, 0.387], ["N", 0.6667, 0.1667, 0.387], ["N", 0.8333, 0.5, 0.387], ["N", 0.0, 0.8333, 0.387], ["N", 1.0, 0.3333, 0.387], ["H", 0.3333, 1.0, 0.3638], ["H", 0.1667, 0.1667, 0.3638], ["H", 0.3333, 0.5, 0.3638], ["H", 0.5, 0.8333, 0.3638], ["H", 0.6667, 0.6667, 0.3638], ["H", 0.6667, 0.1667, 0.3638], ["H", 0.8333, 0.5, 0.3638], ["H", 0.0, 0.8333, 0.3638], ["H", 1.0, 0.3333, 0.3638], ["Ga", 0.0069, 0.5027, 0.0004], ["Ga", 0.1721, 0.8378, 0.9992], ["Ga", 0.9977, 0.9975, 0.9996], ["Ga", 0.1642, 0.3324, 0.0033], ["Ga", 0.337, 0.672, 0.003], ["Ga", 0.3348, 0.1652, 0.001], ["Ga", 0.4982, 0.4982, 0.0003], ["Ga", 0.6684, 0.8351, 0.0002], ["Ga", 0.5046, 0.0024, 0.9997], ["Ga", 0.6739, 0.3409, 0.9983], ["Ga", 0.839, 0.6674, 0.9995], ["Ga", 0.832, 0.1673, 0.9992], ["N", 0.1687, 0.6708, 0.0152], ["N", 0.3389, 0.0021, 0.0146], ["N", 0.1661, 0.164, 0.0149], ["N", 0.3329, 0.5017, 0.0154], ["N", 0.5049, 0.8384, 0.0158], ["N", 0.5034, 0.3334, 0.0142], ["N", 0.6681, 0.6649, 0.0135], ["N", 0.8337, 0.0033, 0.0147], ["N", 0.6681, 0.1703, 0.0138], ["N", 0.8401, 0.5038, 0.0148], ["N", 0.0042, 0.8341, 0.0144], ["N", 0.9976, 0.3326, 0.0152], ["Ga", 0.1663, 0.6674, 0.0593], ["Ga", 0.3342, 0.9999, 0.059], ["Ga", 0.1662, 0.1653, 0.0593], ["Ga", 0.3337, 0.5005, 0.0597], ["Ga", 0.5014, 0.8349, 0.0596], ["Ga", 0.5011, 0.3332, 0.0587], ["Ga", 0.6673, 0.6665, 0.0585], ["Ga", 0.8335, 0.0009, 0.0588], ["Ga", 0.667, 0.1674, 0.0584], ["Ga", 0.8341, 0.5005, 0.0589], ["Ga", 0.0007, 0.8332, 0.0587], ["Ga", 0.9987, 0.333, 0.0594], ["N", 0.0, 0.5, 0.0736], ["N", 0.1667, 0.8333, 0.0736], ["N", 0.0, 0.0, 0.0736], ["N", 0.1667, 0.3333, 0.0736], ["N", 0.3333, 0.6667, 0.0736], ["N", 0.3333, 0.1667, 0.0736], ["N", 0.5, 0.5, 0.0736], ["N", 0.6667, 0.8333, 0.0736], ["N", 0.5, 0.0, 0.0736], ["N", 0.6667, 0.3333, 0.0736], ["N", 0.8333, 0.6667, 0.0736], ["N", 0.8333, 0.1667, 0.0736], ["Ga", 0.0, 0.5, 0.118], ["Ga", 0.1667, 0.8333, 0.118], ["Ga", 0.0, 0.0, 0.118], ["Ga", 0.1667, 0.3333, 0.118], ["Ga", 0.3333, 0.6667, 0.118], ["Ga", 0.3333, 0.1667, 0.118], ["Ga", 0.5, 0.5, 0.118], ["Ga", 0.6667, 0.8333, 0.118], ["Ga", 0.5, 0.0, 0.118], ["Ga", 0.6667, 0.3333, 0.118], ["Ga", 0.8333, 0.6667, 0.118], ["Ga", 0.8333, 0.1667, 0.118], ["N", 0.1667, 0.6667, 0.1326], ["N", 0.3333, 1.0, 0.1326], ["N", 0.1667, 0.1667, 0.1326], ["N", 0.3333, 0.5, 0.1326], ["N", 0.5, 0.8333, 0.1326], ["N", 0.5, 0.3333, 0.1326], ["N", 0.6667, 0.6667, 0.1326], ["N", 0.8333, 1.0, 0.1326], ["N", 0.6667, 0.1667, 0.1326], ["N", 0.8333, 0.5, 0.1326], ["N", 0.0, 0.8333, 0.1326], ["N", 1.0, 0.3333, 0.1326], ["Ga", 0.1667, 0.6667, 0.1771], ["Ga", 0.3333, 1.0, 0.1771], ["Ga", 0.1667, 0.1667, 0.1771], ["Ga", 0.3333, 0.5, 0.1771], ["Ga", 0.5, 0.8333, 0.1771], ["Ga", 0.5, 0.3333, 0.1771], ["Ga", 0.6667, 0.6667, 0.1771], ["Ga", 0.8333, 1.0, 0.1771], ["Ga", 0.6667, 0.1667, 0.1771], ["Ga", 0.8333, 0.5, 0.1771], ["Ga", 0.0, 0.8333, 0.1771], ["Ga", 1.0, 0.3333, 0.1771], ["N", 0.0, 0.5, 0.1916], ["N", 0.1667, 0.8333, 0.1916], ["N", 0.0, 0.0, 0.1916], ["N", 0.1667, 0.3333, 0.1916], ["N", 0.3333, 0.6667, 0.1916], ["N", 0.3333, 0.1667, 0.1916], ["N", 0.5, 0.5, 0.1916], ["N", 0.6667, 0.8333, 0.1916], ["N", 0.5, 0.0, 0.1916], ["N", 0.6667, 0.3333, 0.1916], ["N", 0.8333, 0.6667, 0.1916], ["N", 0.8333, 0.1667, 0.1916], ["Ga", 0.0, 0.5, 0.2361], ["Ga", 0.1667, 0.8333, 0.2361], ["Ga", 0.0, 0.0, 0.2361], ["Ga", 0.1667, 0.3333, 0.2361], ["Ga", 0.3333, 0.6667, 0.2361], ["Ga", 0.3333, 0.1667, 0.2361], ["Ga", 0.5, 0.5, 0.2361], ["Ga", 0.6667, 0.8333, 0.2361], ["Ga", 0.5, 0.0, 0.2361], ["Ga", 0.6667, 0.3333, 0.2361], ["Ga", 0.8333, 0.6667, 0.2361], ["Ga", 0.8333, 0.1667, 0.2361], ["N", 0.1667, 0.6667, 0.2506], ["N", 0.3333, 1.0, 0.2506], ["N", 0.1667, 0.1667, 0.2506], ["N", 0.3333, 0.5, 0.2506], ["N", 0.5, 0.8333, 0.2506], ["N", 0.5, 0.3333, 0.2506], ["N", 0.6667, 0.6667, 0.2506], ["N", 0.8333, 1.0, 0.2506], ["N", 0.6667, 0.1667, 0.2506], ["N", 0.8333, 0.5, 0.2506], ["N", 0.0, 0.8333, 0.2506], ["N", 1.0, 0.3333, 0.2506], ["H", 0.3333, 1.0, 0.2738], ["H", 0.1667, 0.1667, 0.2738], ["H", 0.3333, 0.5, 0.2738], ["H", 0.5, 0.8333, 0.2738], ["H", 0.6667, 0.6667, 0.2738], ["H", 0.6667, 0.1667, 0.2738], ["H", 0.8333, 0.5, 0.2738], ["H", 0.0, 0.8333, 0.2738], ["H", 1.0, 0.3333, 0.2738], ["O", 0.6079, 0.2796, 0.6768], ["O", 0.725, 0.6581, 0.8479], ["O", 0.4559, 0.8074, 0.7325], ["Ti", 0.1482, 0.4991, 0.7003], ["N", 0.7216, 0.3707, 0.9565], ["N", 0.8648, 0.3764, 0.9106], ["Ti", 0.5951, 0.9117, 0.7073], ["Ti", 0.6618, 0.0031, 0.8621], ["N", 0.8303, 0.3882, 0.7901], ["Ti", 0.4844, 0.1838, 0.7051], ["Ti", 0.6508, 0.5118, 0.7073], ["N", 0.0402, 0.5072, 0.9567], ["Ti", 0.2242, 0.6629, 0.9294], ["Ti", 0.8279, 0.73, 0.767], ["N", 0.6569, 0.8277, 0.9573], ["O", 0.1817, 0.6758, 0.7306], ["O", 0.5434, 0.3031, 0.8088], ["Ti", 0.8068, 0.8048, 0.9394], ["Ti", 0.6622, 0.215, 0.8092], ["Ti", 0.4909, 0.5357, 0.8932], ["N", 0.309, 0.1606, 0.6823], ["O", 0.2471, 0.1168, 0.7892], ["O", 0.7383, 0.1145, 0.721], ["B", 0.8506, 0.5214, 0.7829], ["O", 0.9937, 0.7604, 0.8645], ["Ti", 0.5199, 0.8434, 0.9381], ["O", 0.9455, 0.9466, 0.9602], ["N", 0.706, 0.6547, 0.7343], ["O", 0.0118, 0.2502, 0.7987], ["O", 0.8672, 0.8729, 0.9017], ["O", 0.2787, 0.5046, 0.7352], ["Ti", 0.3676, 0.8942, 0.8171], ["O", 0.1838, 0.1677, 0.7303], ["Ti", 0.4005, 0.7398, 0.8775], ["O", 0.2924, 0.6661, 0.6796], ["O", 0.132, 0.5172, 0.7859], ["O", 0.269, 0.3442, 0.7836], ["O", 0.7113, 0.769, 0.7919], ["O", 0.263, 0.7934, 0.7832], ["O", 0.7884, 0.6601, 0.6785], ["O", 0.5606, 0.1538, 0.7403], ["O", 0.3541, 0.7154, 0.9621], ["O", 0.8329, 0.1882, 0.9559], ["O", 0.8493, 0.6665, 0.9562], ["O", 0.7794, 0.5757, 0.7977], ["Ti", 0.1666, 0.8057, 0.877], ["Ti", 0.6548, 0.4772, 0.8356], ["Ti", 0.1654, 0.5374, 0.8289], ["O", 0.7371, 0.1559, 0.7727], ["O", 0.254, 0.0146, 0.8954], ["O", 0.5068, 0.4996, 0.815], ["Ti", 0.3696, 0.2968, 0.8089], ["O", 0.5399, 0.4033, 0.8709], ["B", 0.8438, 0.0844, 0.7323], ["O", 0.7807, 0.4558, 0.7157], ["N", 0.239, 0.7091, 0.8513], ["O", 0.2115, 0.8662, 0.958], ["O", 0.5794, 0.8768, 0.8977], ["O", 0.2409, 0.9364, 0.8361], ["O", 0.4147, 0.6715, 0.7954], ["O", 0.3277, 0.3273, 0.9026], ["Ti", 0.3019, 0.8351, 0.7028], ["Ti", 0.9962, 0.3294, 0.9367], ["O", 0.0331, 0.818, 0.7899], ["O", 0.9692, 0.4249, 0.7329], ["Ti", 0.336, 0.9952, 0.9309], ["O", 0.7636, 0.9233, 0.8471], ["N", 0.9295, 0.6051, 0.7564], ["O", 0.5043, 0.1766, 0.9154], ["O", 0.6643, 0.8316, 0.6799], ["B", 0.8937, 0.4965, 0.733], ["O", 0.4385, 0.4466, 0.9605], ["Ti", 0.1826, 0.2988, 0.8708], ["O", 0.741, 0.371, 0.8473], ["Ti", 0.8982, 0.5288, 0.9361], ["N", 0.2559, 0.9404, 0.7305], ["N", 0.3414, 0.6051, 0.9087], ["O", 0.1414, 0.3055, 0.961], ["Ti", 0.8689, 0.8243, 0.8634], ["N", 0.7694, 0.1543, 0.8338], ["O", 0.7315, 0.1413, 0.892], ["Ti", 0.297, 0.3027, 0.9438], ["N", 0.9844, 0.9603, 0.6807], ["O", 0.4863, 0.4775, 0.6801], ["O", 0.964, 0.1857, 0.7438], ["O", 0.4849, 0.3381, 0.7239], ["O", 0.7884, 0.9442, 0.7292], ["Ti", 0.9555, 0.3447, 0.7725], ["O", 0.2878, 0.2228, 0.8468], ["Ti", 0.1466, 0.9993, 0.706], ["Ti", 0.5632, 0.6867, 0.8175], ["O", 0.6332, 0.6268, 0.9151], ["O", 0.0121, 0.4871, 0.6765], ["O", 0.0069, 0.4457, 0.8482], ["O", 0.0919, 0.3296, 0.9043], ["O", 0.5033, 0.8735, 0.8402], ["O", 0.3097, 0.1522, 0.9582], ["O", 0.5216, 0.0097, 0.9554], ["Ti", 0.3032, 0.6395, 0.7603], ["O", 0.4969, 0.0465, 0.7992], ["O", 0.9785, 0.8528, 0.7337], ["O", 0.0084, 0.9823, 0.8431], ["O", 0.0644, 0.6639, 0.9095], ["N", 0.185, 0.3618, 0.6821], ["Ti", 0.1189, 0.1831, 0.7693], ["O", 0.2497, 0.446, 0.8468], ["O", 0.9858, 0.0246, 0.7904], ["N", 0.4863, 0.9748, 0.6845], ["O", 0.0052, 0.1931, 0.8575], ["O", 0.5056, 0.1206, 0.8569], ["N", 0.3324, 0.8383, 0.9081], ["B", 0.6743, 0.1463, 0.7458], ["Ti", 0.8362, 0.8241, 0.7034], ["Ti", 0.6916, 0.227, 0.9313], ["O", 0.1746, 0.8532, 0.6774], ["Ti", 0.4261, 0.1905, 0.8774], ["O", 0.5022, 0.6537, 0.8609], ["Ti", 0.1182, 0.9715, 0.8131], ["Ti", 0.8444, 0.3077, 0.866], ["Ti", 0.3148, 0.3225, 0.7022], ["Ti", 0.1274, 0.7873, 0.756], ["Ti", 0.9145, 0.0887, 0.8248]]}, "structure_after_r2scan": {"lattice_angstrom": [[9.567, 5.524, 0.0], [-9.567, 5.524, 0.0], [0.0, 0.0, 44.006]], "sites_fractional": [["Ga", 0.9968, 0.5, 0.6359], ["Ga", 0.1641, 0.8337, 0.6365], ["Ga", 0.9992, 0.9965, 0.6398], ["Ga", 0.1651, 0.3325, 0.6395], ["Ga", 0.3258, 0.6643, 0.6379], ["Ga", 0.3287, 0.1648, 0.6403], ["Ga", 0.4936, 0.4982, 0.6393], ["Ga", 0.6605, 0.8287, 0.6377], ["Ga", 0.4942, 0.9945, 0.6408], ["Ga", 0.6579, 0.3297, 0.6369], ["Ga", 0.8271, 0.6654, 0.6382], ["Ga", 0.8313, 0.1654, 0.6302], ["N", 0.1624, 0.6668, 0.6219], ["N", 0.3341, 0.0018, 0.6234], ["N", 0.1622, 0.1648, 0.6241], ["N", 0.3297, 0.5002, 0.6234], ["N", 0.4954, 0.8306, 0.6237], ["N", 0.4928, 0.332, 0.6231], ["N", 0.6604, 0.6638, 0.6232], ["N", 0.831, 0.9968, 0.6237], ["N", 0.6615, 0.1624, 0.6237], ["N", 0.8268, 0.4972, 0.6239], ["N", 0.9947, 0.8292, 0.623], ["N", 0.9987, 0.3318, 0.6224], ["Ga", 0.1671, 0.6676, 0.5782], ["Ga", 0.334, 0.0012, 0.5793], ["Ga", 0.1667, 0.1666, 0.5797], ["Ga", 0.3335, 0.5004, 0.5792], ["Ga", 0.499, 0.833, 0.5792], ["Ga", 0.4976, 0.3331, 0.5791], ["Ga", 0.6652, 0.6655, 0.579], ["Ga", 0.8336, 0.9977, 0.5783], ["Ga", 0.6637, 0.1656, 0.5782], ["Ga", 0.8323, 0.5003, 0.5789], ["Ga", 0.9993, 0.8327, 0.5789], ["Ga", 0.0023, 0.3347, 0.5778], ["N", 0.0, 0.5, 0.564], ["N", 0.1667, 0.8333, 0.564], ["N", 0.0, 0.0, 0.564], ["N", 0.1667, 0.3333, 0.564], ["N", 0.3333, 0.6667, 0.564], ["N", 0.3333, 0.1667, 0.564], ["N", 0.5, 0.5, 0.564], ["N", 0.6667, 0.8333, 0.564], ["N", 0.5, 0.0, 0.564], ["N", 0.6667, 0.3333, 0.564], ["N", 0.8333, 0.6667, 0.564], ["N", 0.8333, 0.1667, 0.564], ["Ga", 0.0, 0.5, 0.5195], ["Ga", 0.1667, 0.8333, 0.5195], ["Ga", 0.0, 0.0, 0.5195], ["Ga", 0.1667, 0.3333, 0.5195], ["Ga", 0.3333, 0.6667, 0.5195], ["Ga", 0.3333, 0.1667, 0.5195], ["Ga", 0.5, 0.5, 0.5195], ["Ga", 0.6667, 0.8333, 0.5195], ["Ga", 0.5, 0.0, 0.5195], ["Ga", 0.6667, 0.3333, 0.5195], ["Ga", 0.8333, 0.6667, 0.5195], ["Ga", 0.8333, 0.1667, 0.5195], ["N", 0.1667, 0.6667, 0.505], ["N", 0.3333, 1.0, 0.505], ["N", 0.1667, 0.1667, 0.505], ["N", 0.3333, 0.5, 0.505], ["N", 0.5, 0.8333, 0.505], ["N", 0.5, 0.3333, 0.505], ["N", 0.6667, 0.6667, 0.505], ["N", 0.8333, 1.0, 0.505], ["N", 0.6667, 0.1667, 0.505], ["N", 0.8333, 0.5, 0.505], ["N", 0.0, 0.8333, 0.505], ["N", 1.0, 0.3333, 0.505], ["Ga", 0.1667, 0.6667, 0.4605], ["Ga", 0.3333, 1.0, 0.4605], ["Ga", 0.1667, 0.1667, 0.4605], ["Ga", 0.3333, 0.5, 0.4605], ["Ga", 0.5, 0.8333, 0.4605], ["Ga", 0.5, 0.3333, 0.4605], ["Ga", 0.6667, 0.6667, 0.4605], ["Ga", 0.8333, 1.0, 0.4605], ["Ga", 0.6667, 0.1667, 0.4605], ["Ga", 0.8333, 0.5, 0.4605], ["Ga", 0.0, 0.8333, 0.4605], ["Ga", 1.0, 0.3333, 0.4605], ["N", 0.0, 0.5, 0.446], ["N", 0.1667, 0.8333, 0.446], ["N", 0.0, 0.0, 0.446], ["N", 0.1667, 0.3333, 0.446], ["N", 0.3333, 0.6667, 0.446], ["N", 0.3333, 0.1667, 0.446], ["N", 0.5, 0.5, 0.446], ["N", 0.6667, 0.8333, 0.446], ["N", 0.5, 0.0, 0.446], ["N", 0.6667, 0.3333, 0.446], ["N", 0.8333, 0.6667, 0.446], ["N", 0.8333, 0.1667, 0.446], ["Ga", 0.0, 0.5, 0.4015], ["Ga", 0.1667, 0.8333, 0.4015], ["Ga", 0.0, 0.0, 0.4015], ["Ga", 0.1667, 0.3333, 0.4015], ["Ga", 0.3333, 0.6667, 0.4015], ["Ga", 0.3333, 0.1667, 0.4015], ["Ga", 0.5, 0.5, 0.4015], ["Ga", 0.6667, 0.8333, 0.4015], ["Ga", 0.5, 0.0, 0.4015], ["Ga", 0.6667, 0.3333, 0.4015], ["Ga", 0.8333, 0.6667, 0.4015], ["Ga", 0.8333, 0.1667, 0.4015], ["N", 0.1667, 0.6667, 0.387], ["N", 0.3333, 1.0, 0.387], ["N", 0.1667, 0.1667, 0.387], ["N", 0.3333, 0.5, 0.387], ["N", 0.5, 0.8333, 0.387], ["N", 0.5, 0.3333, 0.387], ["N", 0.6667, 0.6667, 0.387], ["N", 0.8333, 1.0, 0.387], ["N", 0.6667, 0.1667, 0.387], ["N", 0.8333, 0.5, 0.387], ["N", 0.0, 0.8333, 0.387], ["N", 1.0, 0.3333, 0.387], ["H", 0.3333, 1.0, 0.3638], ["H", 0.1667, 0.1667, 0.3638], ["H", 0.3333, 0.5, 0.3638], ["H", 0.5, 0.8333, 0.3638], ["H", 0.6667, 0.6667, 0.3638], ["H", 0.6667, 0.1667, 0.3638], ["H", 0.8333, 0.5, 0.3638], ["H", 0.0, 0.8333, 0.3638], ["H", 1.0, 0.3333, 0.3638], ["Ga", 0.0094, 0.5042, 0.0], ["Ga", 0.1752, 0.8401, 0.9984], ["Ga", 0.0001, 0.9985, 0.9998], ["Ga", 0.1692, 0.3363, 0.0046], ["Ga", 0.3399, 0.6749, 0.0029], ["Ga", 0.3359, 0.17, 0.9983], ["Ga", 0.4988, 0.4997, 0.9995], ["Ga", 0.6713, 0.8362, 0.9999], ["Ga", 0.5087, 0.0051, 0.9993], ["Ga", 0.6765, 0.3411, 0.9966], ["Ga", 0.8421, 0.6673, 0.9999], ["Ga", 0.8385, 0.1703, 0.9996], ["N", 0.1713, 0.6732, 0.015], ["N", 0.3418, 0.0065, 0.0133], ["N", 0.1687, 0.1653, 0.0148], ["N", 0.3372, 0.5061, 0.0158], ["N", 0.5087, 0.8411, 0.0158], ["N", 0.5058, 0.3351, 0.0129], ["N", 0.6705, 0.6655, 0.0133], ["N", 0.8365, 0.0043, 0.0146], ["N", 0.6726, 0.1726, 0.0134], ["N", 0.8408, 0.5022, 0.0145], ["N", 0.0074, 0.835, 0.0145], ["N", 0.0009, 0.3356, 0.0158], ["Ga", 0.1664, 0.6677, 0.0591], ["Ga", 0.3346, 0.0009, 0.0582], ["Ga", 0.1668, 0.165, 0.059], ["Ga", 0.3345, 0.5014, 0.0598], ["Ga", 0.5018, 0.8353, 0.0594], ["Ga", 0.5011, 0.3331, 0.0579], ["Ga", 0.6672, 0.6664, 0.0583], ["Ga", 0.8337, 0.0009, 0.0588], ["Ga", 0.6674, 0.1678, 0.0581], ["Ga", 0.8338, 0.4999, 0.0585], ["Ga", 0.0013, 0.8333, 0.0586], ["Ga", 0.9988, 0.3335, 0.0596], ["N", 0.0, 0.5, 0.0736], ["N", 0.1667, 0.8333, 0.0736], ["N", 0.0, 0.0, 0.0736], ["N", 0.1667, 0.3333, 0.0736], ["N", 0.3333, 0.6667, 0.0736], ["N", 0.3333, 0.1667, 0.0736], ["N", 0.5, 0.5, 0.0736], ["N", 0.6667, 0.8333, 0.0736], ["N", 0.5, 0.0, 0.0736], ["N", 0.6667, 0.3333, 0.0736], ["N", 0.8333, 0.6667, 0.0736], ["N", 0.8333, 0.1667, 0.0736], ["Ga", 0.0, 0.5, 0.118], ["Ga", 0.1667, 0.8333, 0.118], ["Ga", 0.0, 0.0, 0.118], ["Ga", 0.1667, 0.3333, 0.118], ["Ga", 0.3333, 0.6667, 0.118], ["Ga", 0.3333, 0.1667, 0.118], ["Ga", 0.5, 0.5, 0.118], ["Ga", 0.6667, 0.8333, 0.118], ["Ga", 0.5, 0.0, 0.118], ["Ga", 0.6667, 0.3333, 0.118], ["Ga", 0.8333, 0.6667, 0.118], ["Ga", 0.8333, 0.1667, 0.118], ["N", 0.1667, 0.6667, 0.1326], ["N", 0.3333, 1.0, 0.1326], ["N", 0.1667, 0.1667, 0.1326], ["N", 0.3333, 0.5, 0.1326], ["N", 0.5, 0.8333, 0.1326], ["N", 0.5, 0.3333, 0.1326], ["N", 0.6667, 0.6667, 0.1326], ["N", 0.8333, 1.0, 0.1326], ["N", 0.6667, 0.1667, 0.1326], ["N", 0.8333, 0.5, 0.1326], ["N", 0.0, 0.8333, 0.1326], ["N", 1.0, 0.3333, 0.1326], ["Ga", 0.1667, 0.6667, 0.1771], ["Ga", 0.3333, 1.0, 0.1771], ["Ga", 0.1667, 0.1667, 0.1771], ["Ga", 0.3333, 0.5, 0.1771], ["Ga", 0.5, 0.8333, 0.1771], ["Ga", 0.5, 0.3333, 0.1771], ["Ga", 0.6667, 0.6667, 0.1771], ["Ga", 0.8333, 1.0, 0.1771], ["Ga", 0.6667, 0.1667, 0.1771], ["Ga", 0.8333, 0.5, 0.1771], ["Ga", 0.0, 0.8333, 0.1771], ["Ga", 1.0, 0.3333, 0.1771], ["N", 0.0, 0.5, 0.1916], ["N", 0.1667, 0.8333, 0.1916], ["N", 0.0, 0.0, 0.1916], ["N", 0.1667, 0.3333, 0.1916], ["N", 0.3333, 0.6667, 0.1916], ["N", 0.3333, 0.1667, 0.1916], ["N", 0.5, 0.5, 0.1916], ["N", 0.6667, 0.8333, 0.1916], ["N", 0.5, 0.0, 0.1916], ["N", 0.6667, 0.3333, 0.1916], ["N", 0.8333, 0.6667, 0.1916], ["N", 0.8333, 0.1667, 0.1916], ["Ga", 0.0, 0.5, 0.2361], ["Ga", 0.1667, 0.8333, 0.2361], ["Ga", 0.0, 0.0, 0.2361], ["Ga", 0.1667, 0.3333, 0.2361], ["Ga", 0.3333, 0.6667, 0.2361], ["Ga", 0.3333, 0.1667, 0.2361], ["Ga", 0.5, 0.5, 0.2361], ["Ga", 0.6667, 0.8333, 0.2361], ["Ga", 0.5, 0.0, 0.2361], ["Ga", 0.6667, 0.3333, 0.2361], ["Ga", 0.8333, 0.6667, 0.2361], ["Ga", 0.8333, 0.1667, 0.2361], ["N", 0.1667, 0.6667, 0.2506], ["N", 0.3333, 1.0, 0.2506], ["N", 0.1667, 0.1667, 0.2506], ["N", 0.3333, 0.5, 0.2506], ["N", 0.5, 0.8333, 0.2506], ["N", 0.5, 0.3333, 0.2506], ["N", 0.6667, 0.6667, 0.2506], ["N", 0.8333, 1.0, 0.2506], ["N", 0.6667, 0.1667, 0.2506], ["N", 0.8333, 0.5, 0.2506], ["N", 0.0, 0.8333, 0.2506], ["N", 1.0, 0.3333, 0.2506], ["H", 0.3333, 1.0, 0.2738], ["H", 0.1667, 0.1667, 0.2738], ["H", 0.3333, 0.5, 0.2738], ["H", 0.5, 0.8333, 0.2738], ["H", 0.6667, 0.6667, 0.2738], ["H", 0.6667, 0.1667, 0.2738], ["H", 0.8333, 0.5, 0.2738], ["H", 0.0, 0.8333, 0.2738], ["H", 1.0, 0.3333, 0.2738], ["O", 0.6159, 0.2992, 0.6775], ["O", 0.722, 0.6354, 0.857], ["O", 0.4611, 0.8017, 0.7323], ["Ti", 0.1472, 0.5027, 0.7003], ["N", 0.7227, 0.3623, 0.954], ["N", 0.8855, 0.3661, 0.9097], ["Ti", 0.6, 0.9133, 0.7073], ["Ti", 0.6516, 0.9976, 0.8615], ["N", 0.8452, 0.3902, 0.7891], ["Ti", 0.4906, 0.2043, 0.7058], ["Ti", 0.6616, 0.5202, 0.709], ["N", 0.0399, 0.5124, 0.9563], ["Ti", 0.2132, 0.687, 0.9318], ["Ti", 0.8439, 0.7371, 0.7689], ["N", 0.6596, 0.8238, 0.9567], ["O", 0.1939, 0.6727, 0.731], ["O", 0.5525, 0.2996, 0.8091], ["Ti", 0.8122, 0.7959, 0.9402], ["Ti", 0.6772, 0.2171, 0.8077], ["Ti", 0.5442, 0.5314, 0.8877], ["N", 0.316, 0.1593, 0.6839], ["O", 0.2443, 0.1122, 0.7935], ["O", 0.7497, 0.1207, 0.7192], ["B", 0.8686, 0.5264, 0.7845], ["O", 0.0096, 0.7849, 0.8553], ["Ti", 0.5232, 0.8425, 0.939], ["O", 0.9454, 0.9411, 0.9608], ["N", 0.7163, 0.6592, 0.7369], ["O", 0.0246, 0.2496, 0.7995], ["O", 0.8865, 0.8617, 0.9027], ["O", 0.2938, 0.494, 0.7321], ["Ti", 0.3907, 0.9068, 0.818], ["O", 0.1953, 0.1743, 0.7321], ["Ti", 0.3895, 0.7201, 0.8797], ["O", 0.2918, 0.6646, 0.6794], ["O", 0.1468, 0.5135, 0.7838], ["O", 0.281, 0.3432, 0.7833], ["O", 0.7245, 0.7627, 0.7972], ["O", 0.283, 0.7891, 0.7847], ["O", 0.7923, 0.6635, 0.6798], ["O", 0.5696, 0.1578, 0.7384], ["O", 0.3593, 0.7287, 0.9627], ["O", 0.8484, 0.192, 0.9562], ["O", 0.8567, 0.6618, 0.9572], ["O", 0.8026, 0.581, 0.8014], ["Ti", 0.1685, 0.7978, 0.8736], ["Ti", 0.6717, 0.4702, 0.8347], ["Ti", 0.1667, 0.538, 0.8278], ["O", 0.7487, 0.1632, 0.7705], ["O", 0.2712, 0.051, 0.8946], ["O", 0.5192, 0.4981, 0.8189], ["Ti", 0.3816, 0.3023, 0.8095], ["O", 0.5619, 0.3761, 0.8713], ["B", 0.849, 0.0858, 0.7324], ["O", 0.7878, 0.46, 0.7182], ["N", 0.2459, 0.7112, 0.8496], ["O", 0.212, 0.8617, 0.9566], ["O", 0.5637, 0.869, 0.8973], ["O", 0.2604, 0.9484, 0.8371], ["O", 0.4342, 0.6551, 0.7905], ["O", 0.364, 0.3754, 0.8999], ["Ti", 0.3061, 0.8346, 0.7032], ["Ti", 0.0101, 0.3302, 0.9363], ["O", 0.0499, 0.8229, 0.791], ["O", 0.9788, 0.4292, 0.733], ["Ti", 0.3372, 0.004, 0.929], ["O", 0.7679, 0.9188, 0.8495], ["N", 0.9432, 0.6117, 0.7579], ["O", 0.5165, 0.1634, 0.9126], ["O", 0.67, 0.8367, 0.6799], ["B", 0.9037, 0.5014, 0.7346], ["O", 0.4316, 0.4526, 0.9602], ["Ti", 0.1952, 0.2976, 0.8709], ["O", 0.7481, 0.353, 0.8449], ["Ti", 0.9006, 0.5228, 0.934], ["N", 0.2547, 0.9339, 0.732], ["N", 0.3031, 0.6056, 0.9109], ["O", 0.1483, 0.3203, 0.9635], ["Ti", 0.8708, 0.828, 0.8641], ["N", 0.7722, 0.1426, 0.832], ["O", 0.738, 0.1332, 0.8909], ["Ti", 0.2937, 0.318, 0.94], ["N", 0.9933, 0.9654, 0.682], ["O", 0.4853, 0.4864, 0.6816], ["O", 0.9704, 0.1824, 0.7445], ["O", 0.494, 0.3535, 0.7257], ["O", 0.7883, 0.945, 0.7301], ["Ti", 0.9664, 0.3402, 0.7718], ["O", 0.3043, 0.2354, 0.8479], ["Ti", 0.1598, 0.0114, 0.7068], ["Ti", 0.5686, 0.6953, 0.8196], ["O", 0.6509, 0.6203, 0.9174], ["O", 0.0124, 0.4885, 0.6764], ["O", 0.0078, 0.4578, 0.8461], ["O", 0.1177, 0.2872, 0.9102], ["O", 0.5159, 0.851, 0.8337], ["O", 0.3097, 0.1646, 0.9555], ["O", 0.5338, 0.0152, 0.9553], ["Ti", 0.3187, 0.636, 0.7596], ["O", 0.5109, 0.0508, 0.7968], ["O", 0.9773, 0.8627, 0.7361], ["O", 0.0231, 0.0114, 0.8481], ["O", 0.0503, 0.6637, 0.9071], ["N", 0.1847, 0.3614, 0.682], ["Ti", 0.1265, 0.1747, 0.7717], ["O", 0.2458, 0.4488, 0.8485], ["O", 0.9838, 0.0159, 0.7935], ["N", 0.4897, 0.9702, 0.6841], ["O", 0.0025, 0.2238, 0.8593], ["O", 0.5137, 0.0746, 0.8558], ["N", 0.3203, 0.8512, 0.9049], ["B", 0.685, 0.154, 0.7435], ["Ti", 0.8466, 0.8311, 0.7055], ["Ti", 0.7032, 0.2166, 0.9314], ["O", 0.1807, 0.8533, 0.6781], ["Ti", 0.4434, 0.1716, 0.8751], ["O", 0.5017, 0.6467, 0.8633], ["Ti", 0.1162, 0.9643, 0.8185], ["Ti", 0.8626, 0.2952, 0.8647], ["Ti", 0.3193, 0.359, 0.7074], ["Ti", 0.1452, 0.7861, 0.7593], ["Ti", 0.9221, 0.0932, 0.827]]}, "definitions": "The barrier for holes is the channel's valence edge less the insulator's, and that for electrons is the insulator's conduction edge less the channel's. By our own rule, the glass's valence edge passes over one filled level for every 20 anions, which in oxides usually puts it 0.2 to 0.7 eV under the highest, and with nitrogen can put it further. Its conduction edge passes over up to as many empty levels that are spread over fewer than ten atoms.", "run_times": ["r²SCAN and HSE06 on the channel's crystal (4 atoms): 11 s on 16 vCPUs (Intel Xeon).", "melt, quench and vibrations of the glass with PET-MAD, 6 runs (108 atoms): 2,023 to 2,277 s each on 4 vCPUs (AMD EPYC).", "r²SCAN relaxation of the glass in the DFT code, 6 runs (108 atoms): 264 to 528 s each on 16 vCPUs (Intel Xeon).", "levels of the glass in the DFT code, once with HSE06 and twice with dielectric-dependent PBE0, 6 runs (108 atoms): 403 to 720 s each on 16 vCPUs (Intel Xeon).", "melt and quench of the insulator on the channel with PET-MAD, 10 runs (290 atoms): 807 to 1,918 s each on 16 vCPUs (AMD EPYC, Intel Xeon).", "r²SCAN relaxation of the stack in the DFT code, 10 runs (380 atoms): 521 to 1,030 s each on 16 vCPUs (Intel Xeon)."]}